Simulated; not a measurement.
{"formula": "CsYHgSe3", "space_group": "Cmcm", "property": "the gap and the moments in a hybrid functional", "method": {"name": "a hybrid functional, starting from the crystal as relaxed in r²SCAN+rVV10", "program": "dft", "settings": {"hybrid": "PBE0"}, "run_in": "PBE0", "as_run": ["The DFT code calculated the crystal as relaxed in r²SCAN+rVV10, with no atom moved, in PBE0, which has 25% exact exchange at every range, with the rest of exchange and correlation from PBE."], "in_general": "Bands and any moments are made self-consistent in the hybrid from the ground state's magnetic order, with atoms held and without spin–orbit coupling. The less a crystal screens, the more exact exchange it needs. In our tests against 125 nonmagnetic solids' measured gaps, HSE06 was mostly nearer where PBE0 gave under 5 eV, which averaged 0.5 too wide. PBE0 was nearer above. Beyond 6.5 eV both fell short. The DFT code gives the levels and the moments, and our own scripts find the band edges among them."}, "notes": ["The DFT code calculated the crystal as relaxed in r²SCAN+rVV10, with no atom moved, in PBE0, which has 25% exact exchange at every range, with the rest of exchange and correlation from PBE."], "structure": {"cell": {"a": 4.237, "b": 15.836, "c": 11.044}, "sites": [["Cs", "4c", 0, 0.2563, 0.25], ["Y", "4a", 0, 0, 0], ["Hg", "4c", 0, 0.549, 0.25], ["Se", "4c", 0, 0.9401, 0.25], ["Se", "8f", 0, 0.3777, 0.5401]], "relaxed_in": "r²SCAN+rVV10", "starting_structure": "a measured one from the Crystallography Open Database"}, "values": {"band_gap_by_PBE0_in_eV": 3.01}, "notes_on_the_results": {"notes": ["Band gap (PBE0): 3.01 eV, direct, at Γ. r²SCAN+rVV10's own gap is 1.84 eV, and direct."]}, "run_times": {"this_calculation": ["PBE0 single point with band energies (12 atoms, 24 k-points, bands at 2 k-points): 24 s on 16 vCPUs (AMD EPYC)."]}}